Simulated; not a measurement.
{"formula": "OsOBr2", "space_group": "Immm", "property": "relaxed structure and formation energy", "method": {"name": "r²SCAN+rVV10", "program": "dft", "known_error": "On layered crystals in our tests, it missed measured formation enthalpies by 0.08 eV per atom and volumes by 1.9% on average. Its competing phases and elements may have used any of our builds. Put on one zero, their energies agreed within 0.13 meV per atom in nine of ten, but about one magnetic run in fifty ended in another state."}, "notes": ["The hull is built from a list of measured and predicted phases of these elements, in the same method. Most of those were relaxed by a learned potential and then loosely by DFT, which in a few left the potential's cell as it was.", "In our tests the cohesive energies of 22 transition metals missed by 0.4 eV per atom on average, and a compound carries its elements' errors in proportion.", "The formation energy is relative to hcp Os, O₂ molecules and solid Br₂.", "Our list of phases has no other structure of this formula, so none was compared.", "Its gap is called direct or indirect in the zone of the magnetic cell, which is twice as large as the crystal's primitive cell and folds its bands.", "Without a U, the gap in r²SCAN+rVV10 of a compound with moments on an open d shell can be several times too narrow.", "The calculation leaves out spin–orbit coupling, which is strong on Os, and can change or remove the moments, and with them the order and any gap.", "r²SCAN+rVV10 can choose the wrong magnetic order, or give one to a crystal that really has none."], "caution": "Some of these results are doubtful; see the notes after them.", "values": {"formation_energy_eV_per_atom": -0.596, "energy_above_hull_meV_per_atom": 0, "cohesive_energy_eV_per_atom": 4.2, "band_gap_eV": 0.49, "gap_is_direct": false, "least_direct_gap_eV": 0.53, "density_g_per_cm3": 7.32, "volume_Å3_per_atom": 20.76, "magnetic_order": "antiferromagnetic", "kind_of_order_is_decided_in_this_method": true, "net_moment_μB_per_formula_unit": 0.0, "dimensions_of_bonding": 2, "is_polar": false, "nearest_neighbours_Å": {"Os–O": 1.85, "Os–Br": 2.53}, "neighbours": {"Os": "2 O at 1.85 Å (180° apart) and 4 Br at 2.53 Å [OsO₂Br₄ octahedron, angles 84 to 96°]", "O": "2 Os at 1.85 Å (180° apart)", "Br": "2 Os at 2.53 Å (96° apart)"}, "shortest_distances_of_other_pairs_Å": {"Os–Os": 3.7}, "lowest_mixture_of_other_formulas": [{"formula": "OsOBr3", "space_group": "P4_2/mnm", "share_of_atoms": 0.833, "formation_energy_eV_per_atom": -0.49, "structure_is_by_analogy": true}, {"formula": "OsO2", "space_group": "P4_2/mnm", "share_of_atoms": 0.125, "formation_energy_eV_per_atom": -1.086, "structure_is_from": "the Materials Project"}, {"formula": "Os", "share_of_atoms": 0.042}], "energy_above_that_mixture_meV_per_atom": -51}, "structure": {"cell": {"a": 3.701, "b": 3.767, "c": 11.911}, "sites": [["Os", "2a", 0, 0, 0], ["O", "2b", 0, 0.5, 0.5], ["Br", "4j", 0.5, 0, 0.3577]], "relaxed_in": "r²SCAN+rVV10", "before_relaxation": {"source": "a calculated one from the Open Quantum Materials Database", "space_group": "Immm", "cell": {"a": 3.729, "b": 3.797, "c": 13.361}, "sites": [["Os", "2a", 0, 0, 0], ["O", "2b", 0, 0.5, 0.5], ["Br", "4j", 0.5, 0, 0.3727]]}}, "notes_on_the_results": {"notes": ["DFT reaches this structure both by itself and after a learned potential has taken the relaxation's first steps. No distortion of lower symmetry was looked for, except any that an order of spins or orbitals brings, so the crystal may be unstable against one.", "Through its 2 O and 4 Br, Os shares edges with 2 Os, and corners with 2 Os (Os–O–Os 180°).", "The strongest bonds, judged by their lengths, form layers, and the shortest contact between those is Br–Br at 3.68 Å.", "The relaxed crystal is itself among the listed phases, one built by analogy with a form of OsOCl₂.", "Its bands and formation energy have no values with spin–orbit coupling, since the further runs for that didn't find the crystal's gap again, even without the coupling. In r²SCAN+rVV10 their gaps are 0.65 eV with it and 0.70 eV without it, on their own k-mesh.", "By the formula's charges, its Os has four 5d electrons, and in an octahedron spin–orbit coupling usually leaves such an ion with no moment (J = 0). So the real crystal may well have no moments on Os, and no order of them. In our tests K₂OsBr₆ and Ba₂YIrO₆ kept their moments even with the coupling, though both are really non-magnetic (Warzanowski et al., doi:10.1103/PhysRevB.108.125120, 2023; and Hammerath et al., arXiv:1707.06027, 2017)."]}, "run_times": {"relaxation_and_ground_state": ["The learned potential PET-MAD, first guess at the structure, which DFT may not use (4 atoms): 12 s on 4 vCPUs (AMD EPYC).", "r²SCAN+rVV10 single point, 15 runs: from 6 s (4 atoms, 240 k-points, light settings) to 14 s (8 atoms, 120 k-points, spin-polarised, light settings) on 4 vCPUs, summing to 2.3 min.", "r²SCAN+rVV10 single point (8 atoms, 128 k-points, spin-polarised, light settings): 6 s on 16 vCPUs (AMD EPYC).", "r²SCAN+rVV10 relaxation, 3 runs (4 atoms): from 9 s (147 k-points, 6 steps) to 18 s (480 k-points, 8 steps) on 4 vCPUs, summing to 38 s.", "r²SCAN+rVV10 relaxation, 5 runs: from 11 s (8 atoms, 120 k-points, spin-polarised, 7 steps) to 24 s (4 atoms, 2,688 k-points, spin-polarised, 6 steps) on 16 vCPUs (AMD EPYC), summing to 82 s.", "r²SCAN+rVV10 relaxation, 2 runs (8 atoms, spin-polarised): 73 s (240 k-points, 5 steps) and 1.7 min (120 k-points, 7 steps) on 16 vCPUs (AMD EPYC).", "r²SCAN+rVV10 single point (8 atoms, 240 k-points, spin-polarised): 33 s on 16 vCPUs (AMD EPYC).", "r²SCAN+rVV10 single point with band energies, 2 runs (8 atoms, 240 k-points, spin-polarised): 8 s (bands at 93 k-points) and 14 s (bands at 238 k-points) on 16 vCPUs (AMD EPYC).", "r²SCAN+rVV10 single point with band energies (8 atoms, 80 k-points, bands at 12 k-points, spin-polarised): 11 s on 4 vCPUs (AMD EPYC).", "r²SCAN+rVV10+SOC single point with band energies, 2 runs (8 atoms, 80 k-points): 13 s (bands at 12 k-points) and 14 s (with a search for the band edges over many further k-points) on 16 vCPUs.", "Together these used 1.8 vCPU-hours."]}}